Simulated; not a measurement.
{"formula": "Ti2C", "space_group": "Fd-3m", "property": "lattice thermal conductivity", "of": {"temperature_K": 300}, "method": {"name": "the phonons' Boltzmann equation with three-phonon, four-phonon and isotope scattering but none by electrons, and wave-like tunnelling between branches, on forces from r²SCAN", "program": "The DFT code, phono3py 4.13 and FourPhonon 1.3, with our own scripts for the force constants", "known_error": "In our test on six metals, against the lattice's part in published calculations that have the electrons' scattering, three came within 15% and three were about 2 to 4 times too high, and four carbides and nitrides that we checked for their high values were 4 to 9 times too high."}, "notes": ["The conductivity is a mean over directions, for the perfect lattice as it is at 0 K, whether or not that survives to this temperature.", "The force constants were fitted to the forces in 48 randomly displaced supercells, without the long-range forces of Born charges, which need a gap.", "In r²SCAN the crystal has no gap, or one of under 0.1 eV. Heat that electrons carry, which is most of a good metal's, is left out, and so is their scattering of phonons. In our test, InAs, InSb and black phosphorus, whose calculated gaps are under 0.1 eV, came within 13% of their measured conductivities. Cu, TiC and θ-TaN came within 15% of the lattice's part in published calculations that have that scattering, but W was 4 times as high. Al was about 2 to 3.5 times as high as published even without it.", "The strongest bonds set the cubic forces' share, which says little of a loosely held atom.", "The carriers' medians are weighted by the heat that each mode carries, and that of the free path needn't be the product of the other two. These medians follow whichever modes still carry the heat, so more scattering can raise them.", "Branches are counted from the lowest at each wavevector.", "The phonons' mesh has 729 wavevectors, and a listed mode's share of the heat is that of all its equivalent wavevectors together. The modes nearest Γ also stand for the longer waves that the mesh misses, so their shares, and those of the lowest frequencies, depend on the mesh.", "Tunnelling between branches is in the conductivity, and is left out of the shares of the heat and of the medians. Tunnelling isn't calculated again for any figure in grains, with one isotope or without four-phonon scattering.", "The grains' walls are taken to scatter every phonon.", "The heat capacity and the diffusivity too are the vibrations' alone.", "The supercells' electrons are smeared by 0.2 eV, which weakens any anomaly that comes from the Fermi surface.", "Wavevectors q are in the reciprocal axes of the conventional cell."], "caution": "Some of these results are doubtful; see the notes after them.", "values": {"conductivity_W_per_m_K": 49, "isotopically_pure_conductivity_W_per_m_K": 53, "conductivity_in_100_nm_grains_W_per_m_K": 19, "lattice_thermal_diffusivity_mm2_per_s": 21, "isochoric_heat_capacity_MJ_per_m3_K": 2.33, "heat_carriers": {"median_free_path_nm": 160, "median_speed_km_per_s": 4.5, "median_lifetime_ps": 35, "percent_of_heat_capacity_that_carries_half_the_heat": 1.7}, "frequency_below_which_heat_is_carried_cm-1": {"50%": 118, "90%": 201}, "percent_of_heat_by_frequency_cm-1": {"0 to 50": 10, "50 to 75": 21, "75 to 100": 9, "100 to 125": 19, "125 to 150": 18, "150 to 175": 8, "175 to 200": 5, "200 to 225": 6, "over 225": 4}, "percent_of_heat_by_branch": {"1": 21, "2": 30, "3": 34, "4": 3, "5": 3, "6": 3, "7 to 36": 6}, "modes_that_carry_the_most_heat": [{"branch": 3, "at": "q = (1/9, 1/9, 1/9)", "equivalent_wavevectors": 8, "frequency_cm-1": 61, "speed_km_per_s": 8.1, "lifetime_ps": 97, "percent_of_heat": 6.8}, {"branch": 3, "at": "q = (2/9, 0, 0)", "equivalent_wavevectors": 6, "frequency_cm-1": 58, "speed_km_per_s": 6.6, "lifetime_ps": 140, "percent_of_heat": 4.8}, {"branch": 3, "at": "q = (1/3, 1/9, 1/9)", "equivalent_wavevectors": 24, "frequency_cm-1": 105, "speed_km_per_s": 7.0, "lifetime_ps": 40, "percent_of_heat": 4.4}, {"branch": 1, "at": "q = (1/3, 1/9, 1/9)", "equivalent_wavevectors": 24, "frequency_cm-1": 60, "speed_km_per_s": 5.1, "lifetime_ps": 52, "percent_of_heat": 3.1}, {"branch": 3, "at": "q = (1/3, 1/3, 1/9)", "equivalent_wavevectors": 24, "frequency_cm-1": 138, "speed_km_per_s": 5.9, "lifetime_ps": 42, "percent_of_heat": 2.9}, {"branch": 2, "at": "q = (5/9, 1/3, 1/9)", "equivalent_wavevectors": 48, "frequency_cm-1": 118, "speed_km_per_s": 4.5, "lifetime_ps": 35, "percent_of_heat": 2.8}, {"branch": 3, "at": "q = (2/9, 2/9, 0)", "equivalent_wavevectors": 12, "frequency_cm-1": 93, "speed_km_per_s": 7.0, "lifetime_ps": 40, "percent_of_heat": 2.4}, {"branch": 2, "at": "q = (1/9, 1/9, 1/9)", "equivalent_wavevectors": 8, "frequency_cm-1": 29, "speed_km_per_s": 3.8, "lifetime_ps": 150, "percent_of_heat": 2.4}], "heat_capacity_weighted_anharmonic_linewidth_percent_of_frequency": 0.46, "cubic_forces_at_classical_thermal_displacements_percent_of_harmonic": 12, "four_phonon_percent_of_heat_carrying_phonons_scattering": 2, "tunnelling_percent_of_conductivity": 2}, "structure": {"origin_choice": 2, "cell": {"a": 8.621}, "sites": [["Ti", "32e", 0.2437, 0.2437, 0.2437], ["C", "16c", 0, 0, 0]], "relaxed_in": "r²SCAN", "starting_structure": "a calculated one from the Materials Project"}, "ground_state": {"method": "r²SCAN", "program": "dft", "energy_above_hull_meV_per_atom": 5, "magnetic_order": "none"}, "notes_on_the_results": {"notes": ["Its phonons live so long that scattering by electrons, which is left out, may well dominate. So the conductivity may be several times too high, and fall too fast with temperature.", "The conductivity would be 2% higher without four-phonon scattering, and 2% lower in the relaxation-time approximation.", "Our own correction for the longest sound waves, which phono3py's mesh samples poorly, gives 11% of the conductivity.", "A separate calculation of its harmonic spectrum, by frozen waves, found no imaginary mode at its own wavevectors."]}, "run_times": {"this_property": ["Drawing of randomly displaced supercells: 1 s on 4 vCPUs (AMD EPYC).", "r²SCAN single point, 52 runs: from 13 s (36 atoms, 36 k-points) to 1.8 min (60 atoms, 32 k-points) on 16 vCPUs, summing to 44 min.", "phono3py and FourPhonon, phonon Boltzmann transport with three-phonon scattering and randomly sampled four-phonon processes, after a fit of force constants to given forces (12 atoms, 729 three-phonon q-points): 55 s on 16 vCPUs (Intel Xeon).", "Together these used 12 vCPU-hours."]}}